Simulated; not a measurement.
{"formula": "FeAl2(PO4)3", "space_group": "P1", "property": "relaxed structure and formation energy", "method": {"name": "r²SCAN+U (U = 2.5 eV on Fe)", "program": "dft", "known_error": "On oxides and halides with a U in our tests, it missed measured formation enthalpies by 0.03 eV per atom and volumes by 1% on average. Its competing phases and elements may have used any of our builds. Put on one zero, their energies agreed within 0.13 meV per atom in nine of ten, but about one magnetic run in fifty ended in another state."}, "notes": ["A learned potential took the relaxation's first steps, and DFT finished it. No distortion of lower symmetry was looked for, except any that an order of spins or orbitals brings, so the crystal may be unstable against one.", "The hull is built from a list of measured and predicted phases of these elements, in the same method. Most of those were relaxed by a learned potential and then loosely by DFT, which in a few left the potential's cell as it was.", "The energies of the metals with a U, and of O₂, F₂ and Cl₂, each have a shift that is fitted to measured formation enthalpies.", "A label such as Fe1 counts that element's sites, in the structure's order.", "Our list of phases has no other structure of this formula, so none was compared.", "The relaxed crystal is itself among the listed phases, one from the Materials Project.", "In our tests on oxides, the gap in r²SCAN with a U missed measured ones by 0.5 eV on average, and was about as often too wide as too narrow.", "r²SCAN+U can choose the wrong magnetic order, or give one to a crystal that really has none."], "structure": {"cell": {"a": 5.046, "b": 7.031, "c": 15.166, "alpha": 90.06, "beta": 89.86, "gamma": 90.09}, "sites": [["Fe", "1a", -0.0157, 0.0023, 0.0017], ["Fe", "1a", -0.0118, 1.001, 0.3374], ["Al", "1a", 0.0013, 0.9958, 0.6698], ["Al", "1a", 0.6008, 0.4977, 0.4687], ["Al", "1a", 0.6036, 0.4999, 0.7972], ["Al", "1a", 0.6049, 0.5019, 0.1324], ["P", "1a", 0.1031, 0.7458, 0.5079], ["P", "1a", 0.1057, 0.7471, 0.8332], ["P", "1a", 0.1074, 0.7475, 0.1702], ["P", "1a", 0.4846, 0.2583, 0.2995], ["P", "1a", 0.481, 0.2575, 0.9645], ["P", "1a", 0.5005, 0.2438, 0.632], ["O", "1a", 0.0372, 0.9238, 0.7791], ["O", "1a", 0.0387, 0.9282, 0.1186], ["O", "1a", 0.0387, 0.9237, 0.4537], ["O", "1a", 0.0656, 0.7957, 0.6053], ["O", "1a", 0.0681, 0.7942, 0.9311], ["O", "1a", 0.069, 0.7888, 0.2686], ["O", "1a", 0.1876, 0.2173, 0.3103], ["O", "1a", 0.1833, 0.2188, 0.975], ["O", "1a", 0.2125, 0.1844, 0.6462], ["O", "1a", 0.3902, 0.6867, 0.4919], ["O", "1a", 0.3941, 0.6918, 0.8166], ["O", "1a", 0.3958, 0.6934, 0.153], ["O", "1a", 0.5399, 0.3019, 0.5359], ["O", "1a", 0.5422, 0.3146, 0.2042], ["O", "1a", 0.5398, 0.3133, 0.8692], ["O", "1a", 0.5652, 0.4147, 0.6905], ["O", "1a", 0.5639, 0.4207, 0.025], ["O", "1a", 0.5654, 0.4226, 0.36], ["O", "1a", 0.6303, 0.0741, 0.9873], ["O", "1a", 0.6358, 0.0758, 0.3223], ["O", "1a", 0.6789, 0.075, 0.6538], ["O", "1a", 0.9231, 0.5794, 0.4829], ["O", "1a", 0.9282, 0.5794, 0.8081], ["O", "1a", 0.9299, 0.5814, 0.1425]], "relaxed_in": "r²SCAN+U (U = 2.5 eV on Fe)", "before_relaxation": {"source": "a calculated one from the Materials Project", "space_group": "P1", "cell": {"a": 5.142, "b": 7.176, "c": 15.442, "alpha": 90.16, "beta": 90.16, "gamma": 90.17}, "sites": [["Fe", "1a", 0, 0, 0], ["Fe", "1a", 0.0005, 0.9995, 0.3337], ["Al", "1a", 0.002, 0.9987, 0.6667], ["Al", "1a", 0.5982, 0.4991, 0.4688], ["Al", "1a", 0.5988, 0.4997, 0.7992], ["Al", "1a", 0.6015, 0.4993, 0.1332], ["P", "1a", 0.0996, 0.7459, 0.5042], ["P", "1a", 0.1007, 0.7443, 0.8303], ["P", "1a", 0.1028, 0.7408, 0.1684], ["P", "1a", 0.4963, 0.2589, 0.3001], ["P", "1a", 0.4961, 0.2587, 0.9659], ["P", "1a", 0.5012, 0.2486, 0.6338], ["O", "1a", 0.0397, 0.9143, 0.7729], ["O", "1a", 0.04, 0.9163, 0.1146], ["O", "1a", 0.0399, 0.9181, 0.4482], ["O", "1a", 0.0628, 0.8052, 0.5995], ["O", "1a", 0.0654, 0.7979, 0.9264], ["O", "1a", 0.0684, 0.7882, 0.2651], ["O", "1a", 0.2053, 0.2112, 0.3109], ["O", "1a", 0.2051, 0.2112, 0.9774], ["O", "1a", 0.218, 0.1837, 0.6468], ["O", "1a", 0.3819, 0.6829, 0.4892], ["O", "1a", 0.3845, 0.6849, 0.8165], ["O", "1a", 0.3862, 0.683, 0.1516], ["O", "1a", 0.5386, 0.3124, 0.5396], ["O", "1a", 0.5459, 0.3168, 0.2055], ["O", "1a", 0.5459, 0.317, 0.8718], ["O", "1a", 0.5593, 0.4146, 0.6937], ["O", "1a", 0.5693, 0.4217, 0.026], ["O", "1a", 0.5697, 0.4218, 0.3608], ["O", "1a", 0.6553, 0.0825, 0.9869], ["O", "1a", 0.6557, 0.0826, 0.3204], ["O", "1a", 0.6841, 0.0838, 0.6536], ["O", "1a", 0.9181, 0.5814, 0.4821], ["O", "1a", 0.9198, 0.5797, 0.8088], ["O", "1a", 0.923, 0.5773, 0.1437]]}}, "values": {"formation_energy_eV_per_atom": -2.69, "energy_above_hull_meV_per_atom": 15, "band_gap_eV": 3.43, "density_g_per_cm3": 2.44, "volume_Å3_per_atom": 14.95, "magnetic_order": "antiferromagnetic", "kind_of_order_is_decided_in_this_method": true, "net_moment_μB_per_formula_unit": 0.0, "dimensions_of_bonding": 3, "is_polar": true, "nearest_neighbours_Å": {"P–O": 1.53, "Al–O": 1.74, "Fe–O": 1.86}, "neighbours": {"Fe1 and Fe2": "4 O at 1.86 to 1.87 Å [FeO₄ tetrahedron, angles 105 to 114°]", "Al1, Al2, Al3 and Al4": "4 O at 1.74 Å [AlO₄ tetrahedron, angles 106 to 113°]", "P1, P2, P3, P4, P5 and P6": "4 O at 1.53 Å", "O1, O4, O9, O10, O11, O12, O13, O14, O15, O16, O17, O18, O21, O22, O23 and O24": "1 P at 1.53 Å and 1 Al at 1.74 Å (P–O–Al 138 to 147°)", "O2, O3, O5, O6, O7, O8, O19 and O20": "1 P at 1.53 Å and 1 Fe at 1.86 to 1.87 Å (P–O–Fe 134 to 141°)"}, "lowest_mixture_of_other_formulas": [{"formula": "AlPO4", "space_group": "P3_121", "share_of_atoms": 0.667, "formation_energy_eV_per_atom": -2.959, "structure_is_from": "the Materials Project"}, {"formula": "FePO4", "space_group": "P-1", "share_of_atoms": 0.333, "formation_energy_eV_per_atom": -2.197, "structure_is_from": "the Materials Project"}], "energy_above_that_mixture_meV_per_atom": 15}, "notes_on_the_results": {"notes": ["Through its 4 O, each Fe shares corners with 4 P. Through its 4 O, each Al shares corners with 4 P. Through their 4 O, P1 and P2 each share corners with 1 Fe and 3 Al. Through their 4 O, P3 to P5 each share corners with 2 Fe and 2 Al. Through its 4 O, P6 shares corners with 4 Al.", "The formation energy is relative to Fe's fitted energy, fcc Al, black P (measured enthalpies usually start from red P or else from white P, which lies higher) and O₂'s fitted energy.", "The FePO₄ in the mixture lies 17 meV per atom below a measured form, which is in space group P3_121 (COD 1518115).", "Occupations of the d shells' natural orbitals, out of 1 for each spin, with U = 2.5 eV on Fe: Fe1, majority 0.99 × 5 and minority 0.20 × 2, 0.16, 0.13, 0.08; Fe2, majority 0.99 × 5 and minority 0.20 × 2, 0.15, 0.13, 0.09.", "Whether the band gap is direct is left open, since the calculated cell, of 72 atoms, is nearly 6 copies of a smaller one, whose bands it folds together."]}, "run_times": {"relaxation_and_ground_state": ["The learned potential PET-OMat, first guess at the structure, which DFT may not use (36 atoms): 21 s on 4 vCPUs (AMD EPYC).", "r²SCAN+U single point, 29 runs: from 19 s (36 atoms, 24 k-points, light settings) to 1.9 min (72 atoms, 48 k-points, spin-polarised) on 16 vCPUs (AMD EPYC), summing to 18 min.", "r²SCAN+U relaxation (36 atoms, 24 k-points, spin-polarised, 7 steps): 63 s on 16 vCPUs (AMD EPYC).", "r²SCAN+U single point with band energies, 2 runs (72 atoms, 48 k-points, spin-polarised): 4.2 min (bands at 38 k-points) and 4.9 min (bands at 63 k-points) on 16 vCPUs (AMD EPYC).", "Together these used 7.5 vCPU-hours."]}}